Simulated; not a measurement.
{"formula": "BaMnIrP2", "space_group": "I-4m2", "property": "orbital make-up of the electronic states", "method": {"name": "r²SCAN, with Löwdin's projections of the states", "program": "our DFT code", "known_error": "In our tests on 61 crystals, our DFT code and VASP agreed within 0.05 eV on a centre and 1 point on a share nine times in ten, but another choice of orbitals often changes a share by 10 to 60% of itself, and typically moves a centre by 0.1 eV, or by 0.3 for an early metal's d and 0.7 for a metal's p."}, "notes": ["Our DFT code projects the states on free atoms' orbitals, made orthogonal by Löwdin's method, and our own script averages over energy, so counts and shares are approximate.", "A shell's centre is the mean energy of the middle 80% of its filled states, over all its element's atoms, and its marks are the means around their 10% and 90% points. Its count includes its share of the bonds, so a formally empty shell has one too.", "Energies are from the Fermi level, and states are counted down to −12 eV, or −17 for Ba 5p and P 3p. A shell may have gaps between its marks, so its centre is a mean and needn't be a level. Weight in a distant band can pull a mark far out, and the centre too.", "Densities of states are of both spins, and are converged to about 5%, except beside narrow peaks and in dips. Those at the Fermi level are averaged over about 0.1 eV, so beside a steep edge they take in its tail.", "The rest of the states lies in shells that aren't named, such as most elements' outer s, or in no orbital, as between the atoms. Most metals' empty p shells aren't projected on, so their neighbours' counts and shares take in part of that weight.", "The empty d shell of Ba is projected on for the shares, and not for the counts.", "The d shell of Ba is wide enough to take in part of the neighbours' states, so its weight at the Fermi level can be too high.", "These states are calculated without spin–orbit coupling, which would split Ba 5p and Ir 5d.", "The remaining notes are on the crystal's structure and ground state.", "r²SCAN can give a metal moments that are too large, or that the real one lacks, and can choose the wrong order."], "values": {"filled_shells": {"Ba 5p": {"electrons_per_atom": 6.0, "centre_eV": -13.92, "lower_mark_eV": -14.4, "upper_mark_eV": -12.9}, "Mn 3d": {"electrons_per_atom": 5.8, "centre_eV": -2.5, "lower_mark_eV": -4.9, "upper_mark_eV": -0.5}, "Ir 5d": {"electrons_per_atom": 8.1, "centre_eV": -3.71, "lower_mark_eV": -6.3, "upper_mark_eV": -1.0}, "P 3p": {"electrons_per_atom": 4.0, "centre_eV": -4.15, "lower_mark_eV": -6.2, "upper_mark_eV": -1.1}}, "states_at_the_fermi_level_per_eV_per_atom": 0.29, "mean_states_per_eV_per_atom_in_ranges_from_the_fermi_level": {"−1.5 to 0 eV": 0.61, "−0.3 to 0 eV": 0.45, "0 to 0.3 eV": 0.29, "0 to 1.5 eV": 0.51}, "shares_at_the_fermi_level_percent": {"Mn 3d": 39, "Ir 5d": 29, "P 3p": 16, "Ba 5d": 8, "the rest": 7}, "states_at_the_fermi_level_per_eV_per_atom_of_its_element": {"Ba 5d": 0.12, "Mn 3d": 0.57, "Ir 5d": 0.42, "P 3p": 0.12}}, "structure": {"cell": {"a": 3.975, "c": 12.633}, "sites": [["Ba", "2a", 0, 0, 0], ["Mn", "2c", 0, 0.5, 0.25], ["Ir", "2d", 0, 0.5, 0.75], ["P", "4e", 0, 0, 0.3493]], "relaxed_in": "r²SCAN", "starting_structure": "a calculated one from the Open Quantum Materials Database"}, "ground_state": {"method": "r²SCAN", "program": "our DFT code", "energy_above_hull_meV_per_atom": 70, "magnetic_order": "antiferromagnetic"}, "notes_on_the_results": {"notes": ["Within 1.5 eV of the Fermi level the density of states, per eV and atom and averaged over about 0.1 eV, is highest (0.96) at −0.65 eV. It stays above half of that from −0.83 to −0.33 eV. Within 1.5 eV of the Fermi level it is lowest (0.23) at +0.10 eV."]}, "run_times": {"this_property": ["Our DFT code, r²SCAN single point with density of states, 2 runs (10 atoms, 7×7×7 k-mesh, 2,028-point k-mesh for the density of states, spin-polarised): 2.0 to 2.2 min each on 16 vCPUs (AMD EPYC).", "Of these, the runs added for the analysis of the shells (methods run: r²SCAN) used 35 vCPU-minutes.", "Of these, the runs added for the analysis of the Fermi level (methods run: r²SCAN) used 33 vCPU-minutes.", "A calculation may also rest on runs that weren't added for it."]}}